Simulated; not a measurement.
{"formula": "Mn5C2", "space_group": "C2/c", "property": "plasma frequency and Fermi velocity", "method": {"name": "r²SCAN", "program": "The DFT code and BoltzTraP2 26.3.1", "known_error": "In our tests on 28 metals, its plasma frequencies missed the measured ones by 13% in the median and were mostly too high, most of all in the magnets Fe and FeSn, at 1.7 and 2.6 times the measured."}, "notes": ["BoltzTraP2 interpolated the bands from 418 irreducible k-points. The sums over the Fermi surface are at 300 K, without spin–orbit coupling. The plasma frequency is Drude's, unscreened. All electrons are taken to have one mean free path λ, which isn't calculated. Correlations that make electrons heavier are left out.", "These are the figures of the magnetic order that is given, and can change much with that order.", "The remaining notes are on the crystal's structure and ground state.", "r²SCAN can give a metal moments that are too large, or that the real one lacks, and can choose the wrong order.", "r²SCAN's large moments on Mn made several metals' volumes over 5% too large in our tests."], "caution": "The crystal's structure or ground state is in some doubt; see the notes after the results.", "structure": {"cell": {"a": 11.878, "b": 4.714, "c": 5.213, "beta": 97.23}, "sites": [["Mn", "4e", 0, 0.0834, 0.25], ["Mn", "8f", 0.1017, 0.4117, 0.9188], ["Mn", "8f", 0.2082, 0.0835, 0.3123], ["C", "8f", 0.104, 0.186, 0.5817]], "relaxed_in": "r²SCAN", "starting_structure": "a measured one from the Crystallography Open Database"}, "values": {"plasma_frequency_eV": 2.05, "rms_fermi_velocity_1e5_m_per_s": 2.16, "resistivity_times_mean_free_path_1e-16_ohm_m2": 26.3, "lowest_plasma_frequency_eV": 1.69, "highest_plasma_frequency_eV": 2.33, "resistivity_times_mean_free_path_along_best_axis_1e-16_ohm_m2": 21.7, "resistivity_times_mean_free_path_along_worst_axis_1e-16_ohm_m2": 36.4, "spin_polarisation_of_current_percent": -14}, "ground_state": {"method": "r²SCAN", "program": "dft", "energy_above_hull_meV_per_atom": 78, "magnetic_order": "ferrimagnetic"}, "notes_on_the_results": {"notes": ["The plasma frequency is 2.33 eV at 11° from c, 2.08 along b and 1.69 at 11° from the normal to the bc plane, with a root mean square of 2.05.", "The resistivity times λ is 21.7 × 10⁻¹⁶ Ω m² at 11° from c, 24.7 along b and 36.4 at 11° from the normal to the bc plane, with a harmonic mean of 26.3.", "The mean plasma frequency is 1.34 eV for the majority spin and 1.55 eV for the minority spin, which add in squares. In these sums the two spins have 0.16 and 0.20 states per eV and atom, with root-mean-square velocities of 2.13 and 2.18 × 10⁵ m/s. With one relaxation time, the current's spin polarisation is 14%, in favour of the minority spin.", "The remaining notes are on the crystal's structure and ground state.", "Its volume ends 7% larger than in the measured structure from which it began, which is beyond the usual error."]}, "run_times": {"this_property": ["r²SCAN single point with band energies, 3 runs (14 atoms, 720 k-points, spin-polarised): from 59 s (bands at 152 k-points) to 69 s (bands at 320 k-points) on 16 vCPUs (AMD EPYC), summing to 3.2 min.", "BoltzTraP2, band interpolation and Boltzmann transport, 2 runs (14 atoms, 13 bands): 7 s (152 irreducible k-points) and 7 s (418 irreducible k-points) on 4 vCPUs (Intel Xeon).", "Together these used 52 vCPU-minutes."]}}